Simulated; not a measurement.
{"material": "amorphous Sb₅₄Ge₁₅Se₃₁", "nominal_atomic_percent": {"Ge": 15.0, "Sb": 54.0, "Se": 31.0}, "how_its_cells_were_made": "A learned potential (a NEP) cooled 6 melts of about 100 atoms (starting temperature 1200 K) at 0.7 K/ps, under 0.3 GPa, and another, PET-MAD, annealed them. VASP, in r²SCAN+rVV10 without spin, then relaxed each glass's atoms and volume at 0 K. The melts were cooled under a load, which was chosen to bring six trial glasses near their measured densities. So fast a quench leaves more disorder than a real glass has, and the composition may really crystallise or unmix.", "cell": "Number 5 of 6. One cell's values scatter about the glass's.", "atoms_in_the_cell": {"Ge": 15, "Sb": 54, "Se": 31}, "structure": {"method": "A learned potential's quench, last relaxed in r²SCAN+rVV10 by our DFT code.", "cubic_cell_side_angstrom": 14.419, "positions_angstrom": {"Ge": [[5.5, 11.53, 2.65], [9.17, 11.98, 9.91], [4.28, 7.16, 1.01], [0.79, 4.83, 6.49], [13.5, 0.96, 10.77], [0.19, 12.71, 14.1], [12.05, 0.22, 1.83], [5.86, 11.79, 6.91], [12.7, 9.61, 0.27], [11.58, 6.29, 1.41], [8.54, 9.61, 11.87], [2.12, 9.98, 1.12], [2.05, 10.88, 7.28], [7.12, 6.33, 13.13], [8.11, 10.78, 6.74]], "Sb": [[2.76, 5.6, 13.83], [11.62, 9.18, 7.24], [9.65, 8.0, 5.35], [4.77, 8.14, 10.47], [10.68, 3.08, 8.72], [13.15, 4.08, 1.58], [6.37, 4.85, 9.18], [8.55, 10.67, 14.34], [4.45, 0.26, 2.14], [4.09, 5.82, 4.74], [13.4, 9.88, 5.09], [6.85, 7.94, 0.79], [12.63, 1.26, 5.65], [6.63, 1.99, 3.1], [4.14, 3.1, 14.28], [4.96, 1.82, 11.76], [3.01, 8.06, 3.22], [6.9, 6.26, 4.38], [2.09, 1.61, 1.21], [2.61, 3.67, 3.26], [9.56, 3.25, 3.64], [7.37, 0.85, 7.01], [3.84, 3.71, 8.46], [10.47, 5.42, 7.04], [8.13, 0.12, 0.64], [5.69, 13.2, 11.13], [0.97, 5.84, 2.4], [14.07, 4.22, 8.85], [13.87, 11.71, 9.14], [11.68, 2.43, 12.28], [10.12, 13.01, 13.61], [8.76, 10.53, 4.15], [13.08, 6.53, 12.22], [8.54, 8.5, 8.07], [1.76, 9.77, 12.54], [7.65, 1.95, 12.84], [8.27, 4.29, 0.02], [1.96, 13.2, 9.33], [1.95, 4.88, 10.53], [5.0, 5.54, 11.76], [7.92, 2.41, 9.32], [5.15, 13.95, 8.31], [13.79, 6.37, 4.82], [12.04, 4.1, 4.93], [5.91, 7.36, 7.82], [6.24, 12.4, 0.11], [1.69, 0.69, 11.53], [13.99, 3.95, 13.25], [2.93, 6.2, 7.31], [1.98, 7.75, 9.85], [5.41, 2.51, 5.68], [3.92, 0.07, 4.99], [6.01, 4.47, 1.89], [13.39, 12.51, 6.39]], "Se": [[1.14, 8.88, 6.09], [7.96, 4.38, 5.83], [4.28, 10.09, 6.55], [10.62, 10.37, 10.95], [2.35, 13.55, 13.66], [14.35, 11.24, 1.59], [12.47, 6.9, 8.14], [0.34, 1.7, 8.78], [7.12, 10.67, 10.14], [6.38, 9.51, 3.66], [3.45, 11.56, 10.74], [10.72, 4.48, 10.91], [10.73, 2.16, 1.29], [8.42, 7.29, 11.34], [0.17, 7.95, 13.95], [6.15, 13.02, 4.68], [10.94, 6.85, 13.6], [12.19, 13.55, 9.98], [13.31, 0.32, 14.19], [9.51, 6.01, 2.53], [9.7, 12.37, 7.61], [14.08, 11.29, 12.24], [3.12, 11.61, 2.72], [13.78, 0.57, 3.39], [8.72, 13.99, 11.09], [12.36, 8.32, 2.4], [1.43, 12.68, 5.67], [10.15, 0.92, 5.08], [1.43, 2.76, 5.42], [10.93, 12.59, 1.86], [4.78, 9.26, 14.17]]}}, "density": {"method": "The volume that VASP's r²SCAN+rVV10 gave after the learned potential's quench.", "known_error": "It was about 4% under the measured density in 32 chalcogenide glasses and films.", "g_per_cm3": 5.6}, "thermal_conductivity": {"method": "Calculated by the harmonic theory of Allen and Feldman, in r²SCAN+rVV10 without spin, by our plane-wave PAW DFT code. That relaxed the cell's atoms again at its volume, to 0.003 eV/Å, and found its force constants by perturbation theory, at 300 eV and Γ. They were interpolated to 4×4×4 wavevectors. The long-ranged forces of the Born charges are left out in this cell, where the filled and empty levels at that k-point, which may be a defect's, lie within 0.5 eV, and the levels there are smeared by 0.05 eV. A mode's diffusivity sums its couplings to the others by the heat flux, and we gave that sum's delta function a Gaussian's standard deviation of 0.34 meV, which is four spacings of the lower half of the modes. The modes have Bose–Einstein statistics, and the structure is frozen at every temperature. Anharmonicity, the long free paths of sound waves, any electrons' heat and a film's interfaces are left out.", "known_error": "It usually reads low, and it failed its check on changes. For about 35 chalcogenide glasses and films at room temperature, it gave a median of about 0.75 of the measured value, and 0.6 to 1.15 for eight in ten. Most bulk selenides read about 0.7, as did Ge₂Sb₂Te₅, the best-measured film, while one laboratory's films and two Te-rich glasses mostly read high. It followed the changes among bulk Ge–Ga–Se glasses, but among like tellurides it did worse than assuming none. Other temperatures are unchecked, and many such glasses soften or crystallise below 600 K.", "at_300_k_w_per_m_k": 0.166, "along_x_y_and_z_at_300_k_w_per_m_k": [0.156, 0.178, 0.163], "by_temperature_w_per_m_k": {"100 K": 0.154, "150 K": 0.161, "200 K": 0.164, "250 K": 0.165, "300 K": 0.166, "400 K": 0.167, "500 K": 0.167, "600 K": 0.167}}, "run_times": ["r²SCAN+rVV10 relaxation, perturbation theory and Allen–Feldman sums in our DFT code (100 atoms): 978 s on 16 vCPUs (AMD EPYC)."]}